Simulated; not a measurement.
{"formula": "LiTi2O4", "space_group": "Fd-3m", "property": "sound speeds, the Debye temperature, and rough estimates of the thermal conductivity", "method": {"name": "Christoffel's equation for sound, starting from the crystal as relaxed in vdW-DF-cx", "program": "VASP 6.6.1", "run_in": "vdW-DF-cx", "by_quantity": ["Debye temperature, longitudinal speed of sound, transverse speed of sound: vdW-DF-cx, from the elastic constants"], "in_general": "The elastic constants, from strained cells in the ground state's own method, give the speeds and the Debye temperature. Cahill's model gives the conductivity of a glass, and Slack's formula a rough one for the crystal, with no scattering calculated and the anharmonicity guessed from Poisson's ratio. In our test on 51 measured crystals, with r²SCAN's elastic constants, Slack's was typically off by a factor of 2.6, either way. The ground state's own program gives the stresses. Our own scripts fit the elastic constants to them, and apply the published formulas."}, "structure": {"origin_choice": 2, "cell": {"a": 8.375}, "sites": [["Li", "8a", 0.125, 0.125, 0.125], ["Ti", "16d", 0.5, 0.5, 0.5], ["O", "32e", 0.2623, 0.2623, 0.2623]], "relaxed_in": "vdW-DF-cx", "starting_structure": "a measured one from the Crystallography Open Database"}, "values": {"longitudinal_sound_speed_of_a_polycrystal_in_km/s": 7.81, "shear_sound_speed_of_a_polycrystal_in_km/s": 4.26, "Debye_mean_of_the_sound_speeds_in_km/s": 4.72, "highest_sound_speed_in_any_direction_in_km/s": 8.2, "lowest_sound_speed_in_any_direction_in_km/s": 3.58, "acoustic_impedance_of_a_polycrystal_in_MRayl": 29.4, "Debye_temperature_from_the_elastic_constants_in_K": 642, "least_lattice_thermal_conductivity_at_300_K_by_Cahill's_model_in_W/(m_K)": 1.43, "lattice_thermal_conductivity_at_300_K_by_Slack's_formula_in_W/(m_K)": null}, "notes_on_the_results": {"notes": ["Sound, from the elastic constants by VASP's vdW-DF-cx: in a polycrystal 7.81 km/s lengthwise and 4.26 in shear, from a bulk modulus of 139 GPa, a shear modulus of 68.3 GPa and a density of 3.77 g/cm³. Its acoustic impedance is 29.4 MRayl.", "The three waves' speeds in km/s are 7.34, 4.78 and 4.78 along a. Over all directions they range from 3.58 to 8.20.", "Debye temperature: 642 K, from a mean speed of 4.72 km/s, which is over the single crystal's directions and weights the slowest waves most.", "Cahill's model gives 1.43 W/(m K) at 300 K for the conductivity that its lattice would have as a glass, which is roughly the least that it could have.", "In vdW-DF-cx it is a metal, whose electrons carry and scatter heat, so Slack's estimate is left out."]}, "run_times": {"this_calculation": ["The learned potential PET-OMat, finite-difference Hessian to precondition DFT's relaxation, 2 runs (14 atoms): 9 s each on 4 vCPUs (AMD EPYC).", "VASP, vdW-DF-cx relaxation in a fixed cell for the elastic constants, 2 runs (14 atoms, 10×10×10 k-mesh, 3 steps): 13 to 15 min each on 16 vCPUs.", "Together these used 7.5 vCPU-hours."]}}